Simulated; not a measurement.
{"formula": "CuAs2O4", "space_group": "P4_2/mbc", "property": "the thermal expansion, the Grüneisen parameter, and the volume and bulk modulus when warm", "method": {"name": "quasi-harmonic phonons, starting from the crystal as relaxed in r²SCAN", "program": "The DFT code; the learned potential PET-OMat; the learned potential PET-MAD", "settings": {"functional": "PBEsol", "axes": false}, "run_in": "PBEsol", "in_general": "Phonons at a few wavevectors are calculated with the crystal pulled and pushed, after relaxing it in the chosen functional. Grüneisen's relation gives the expansion, at the volume of 0 K. Further anharmonicity and magnetic disorder are left out. For 50 simple crystals at 300 K, PBEsol and r²SCAN were typically 5–10% off measurement, and one time in ten a quarter off (Adachi, 2009; Corruccini and Gniewek, 1961; others). The DFT code gives the forces and stresses. Our own scripts take the compliance and the phonons by finite differences, and sum over the modes. Learned potentials, on structures that they relaxed, usually guide the choice of wavevectors and swelling."}, "caution": "Some of these results are doubtful; see the notes after them.", "values": {"mean_linear_thermal_expansion_at_300_K_by_PBEsol_in_10⁻⁶/K": null, "mean_linear_thermal_expansion_from_300_to_1000_K_by_PBEsol_in_10⁻⁶/K": null, "mean_Grüneisen_parameter_at_300_K_by_PBEsol": null, "thermal_pressure_coefficient_at_300_K_by_PBEsol_in_MPa/K": null, "Reuss_bulk_modulus_at_300_K_by_PBEsol_in_GPa": null, "heat_capacity_at_constant_pressure_at_300_K_by_PBEsol_in_J/(K·mol_of_atoms)": null, "volume_at_300_K_with_vibrations_by_PBEsol_in_Å³_per_atom": null, "mean_linear_thermal_expansion_at_300_K_in_the_full_quasi-harmonic_approximation_by_PBEsol_in_10⁻⁶/K": null, "share_of_the_positive_part_of_the_expansion_at_300_K_that_modes_with_a_negative_Grüneisen_parameter_cancel_by_PBEsol_in_%": null}, "structure": {"cell": {"a": 8.683, "c": 5.543}, "sites": [["Cu", "4d", 0, 0.5, 0.25], ["As", "8h", 0.1587, 0.2035, 0], ["O", "8g", 0.2047, 0.7047, 0.25], ["O", "8h", 0.1222, 0.4039, 0]], "relaxed_in": "r²SCAN", "starting_structure": "a measured one from the Crystallography Open Database"}, "notes_on_the_results": {"notes": ["Thermal expansion, quasi-harmonic to first order, in the DFT code with PBEsol, after relaxing the crystal again in that method, to 14.92 Å³ per atom. Its largest moment there is 0.62 μB, where r²SCAN gave 0.69. The expansion isn't settled, since its modes vary too much over the zone: a set of wavevectors and a finer one give mean linear coefficients of 19.9 and 1.6 × 10⁻⁶/K. Also, some modes change so steeply with strain that the approximation fails by 300 K, as it does near a soft mode or in a very anharmonic crystal. The mode most at fault lies at 7 cm⁻¹, with 42% of its kinetic energy on O, and has a Grüneisen parameter of −59.5. Taken at face value it gives a mean linear coefficient of 1.6 × 10⁻⁶/K. The numbers that follow may be far off, and aren't counted as results. The phonons are frozen waves at 2 special wavevectors, in supercells of up to 56 atoms, with the crystal pulled and pushed by up to 0.8%. As a check, another set that samples the zone more coarsely (2 special wavevectors, in supercells of up to 56 atoms) gives a mean coefficient of 19.9 × 10⁻⁶/K and a mean Grüneisen parameter of 0.61. Both sets were chosen from the lattice alone, since none of the learned potentials could guide the choice.", "At 300 K the mean linear coefficient is 1.6 × 10⁻⁶/K. The mean coefficient is 0.6 at 200 K, 2.0 at 400 K, 2.2 at 500 K, 2.4 at 700 K, 2.6 at 1000 K and 2.6 at 1300 K, and averages 2.3 from 300 to 1000 K. The modes and the stiffness are kept as at 0 K, so a real crystal's coefficient usually rises further when hot. At 100 K these wavevectors give −1.8, which may be far off, since they stand poorly for the lowest modes.", "At 300 K the coefficient is the mean Grüneisen parameter, 0.05, times the heat capacity, 2.18 J/(K cm³), over three times the bulk modulus, 22.2 GPa by Reuss's bound, all at the volume that zero-point motion gives at 0 K. The first two multiply to the thermal pressure coefficient, by which the pressure rises at fixed volume: 0.10 MPa/K. The full quasi-harmonic approximation, which lets the crystal soften as it swells, runs away by 300 K. Here the full approximation takes each frequency as a straight line in the strain. In our test on seven cubic crystals, a fifth to a third of its rise over the first-order value came from that simplification.", "The lowest third of the modes, at 92 cm⁻¹ on average and with 45% of their kinetic energy on As, have a Grüneisen parameter of −0.09, and add −1.3 × 10⁻⁶/K to the mean coefficient. For the middle third (300 cm⁻¹, 52% on O) those are 0.18 and 2.1, and for the highest (576 cm⁻¹, 87% on O) 0.10 and 0.8. In the coarser set of wavevectors the parameters differ from these by up to 1.35, and the frequencies by up to 1%.", "Modes with a negative Grüneisen parameter, which stiffen as the crystal swells, take 22.2 × 10⁻⁶/K from the mean coefficient, which is 93% of what the rest adds. In the coarser set that share is 7%. They lie at 14 cm⁻¹ on average, with 42% of their kinetic energy on O.", "Zero-point motion changes the static crystal's volume by +0.53%, and warming to 300 K by a further −0.19%, which makes 14.97 Å³ per atom. That takes the bulk modulus from the static crystal's 23.7 GPa to 22.7. The heat capacity at 300 K is 19.7 J/(K·mol of atoms) at constant volume, and 19.7 at constant pressure.", "The calculated modes' frequencies follow, in cm⁻¹ at the volume of 0 K, with each one's Grüneisen parameter under an even pressure in brackets. At X, which stands for 50.0% of the zone: 2 × 9 (−44), 2 × 28 (3.69), 2 × 43 (3.88), 2 × 44 (1.18), 2 × 52 (4.41), 2 × 54 (1.46), 2 × 62 (3.82), 2 × 98 (0.92), 2 × 106 (0.08), 2 × 110 (1.13), 2 × 124 (1.27), 2 × 127 (1.09), 2 × 154 (0.14), 2 × 163 (0.01), 2 × 176 (0.10), 2 × 186 (1.02), 2 × 216 (−0.16), 2 × 239 (0.28), 2 × 239 (0.22), 2 × 245 (−0.08), 2 × 256 (0.18), 2 × 297 (0.06), 2 × 365 (0.28), 2 × 373 (0.28), 2 × 381 (−0.19), 2 × 400 (0.24), 2 × 418 (0.28), 2 × 426 (0.02), 2 × 440 (0.27), 2 × 474 (0.20), 2 × 475 (0.21), 2 × 480 (0.19), 2 × 496 (−0.08), 2 × 509 (0.16), 2 × 536 (−0.08), 2 × 543 (0.02), 2 × 567 (0.29), 2 × 606 (0.17), 2 × 679 (0.12), 2 × 723 (0.03), 2 × 730 (0.00), 2 × 743 (0.08). At R, which stands for 50.0% of the zone: 2 × 38 (3.41), 2 × 40 (4.22), 2 × 53 (0.90), 2 × 55 (1.45), 2 × 71 (2.64), 2 × 71 (2.17), 2 × 105 (0.32), 2 × 106 (0.44), 2 × 117 (1.31), 2 × 118 (1.15), 2 × 150 (0.61), 2 × 151 (0.59), 2 × 169 (−0.14), 2 × 170 (−0.13), 2 × 183 (0.24), 2 × 184 (0.29), 2 × 206 (0.12), 2 × 206 (0.13), 2 × 240 (0.11), 2 × 241 (0.14), 2 × 252 (0.15), 2 × 253 (0.16), 2 × 377 (0.09), 2 × 379 (0.09), 2 × 392 (0.35), 2 × 394 (0.35), 2 × 443 (−0.05), 2 × 444 (0.00), 2 × 455 (0.15), 2 × 459 (0.25), 2 × 486 (0.05), 2 × 487 (0.08), 2 × 531 (0.01), 2 × 532 (0.01), 2 × 553 (0.20), 2 × 555 (0.24), 2 × 608 (−0.04), 2 × 617 (0.05), 2 × 695 (0.03), 2 × 711 (0.12), 2 × 716 (0.07), 2 × 724 (0.10).", "In DFT the crystal is stable at the wavevectors that were calculated, at the volume that it has at rest. But in the learned potential PET-OMat, which relaxes the structure in place of DFT, the crystal has an imaginary mode of 21i cm⁻¹ at rest or under a slight strain. None of the distortions that DFT tried, frozen in with nothing relaxed, lowers its energy noticeably. If it has a very soft mode after all, DFT's wavevectors miss what that adds. Left out are defects, melting and other changes of phase, and any anharmonicity beyond the modes' shift with strain. The spins keep their order at 0 K, so what its loss does to the volume, which makes Invar and other magnets shrink, is left out too."], "on_the_method": {"caveats": ["The full quasi-harmonic approximation, which lets the crystal soften as it swells, runs away by 300 K. Here the full approximation takes each frequency as a straight line in the strain. In our test on seven cubic crystals, a fifth to a third of its rise over the first-order value came from that simplification."]}}, "run_times": {"this_calculation": ["PBEsol single point, 2 runs (28 atoms, spin-polarised): 29 s (24 k-points) and 94 s (90 k-points) on 4 vCPUs (Intel Xeon).", "PBEsol single point, 99 runs (spin-polarised): from 9 s (28 atoms, 128 k-points) to 6.9 min (56 atoms, 64 k-points) on 16 vCPUs, summing to 3.4 h.", "PBEsol relaxation, 2 runs (28 atoms, spin-polarised): 15 s (54 k-points, 8 steps) and 17 s (90 k-points, 2 steps) on 16 vCPUs.", "The learned potential PET-OMat, relaxation, and quasi-harmonic phonons in supercells (28-atom unit cell): 3.2 min on 4 vCPUs (AMD EPYC).", "The learned potential PET-OMat, search for soft phonons and shears in small supercells, with nothing relaxed (28-atom unit cell, 6 irreducible q-points): 63 s on 4 vCPUs (AMD EPYC).", "The learned potential PET-MAD, search for soft phonons and shears in small supercells, with nothing relaxed (28-atom unit cell, 6 irreducible q-points): 71 s on 4 vCPUs (AMD EPYC).", "Together these used 55 vCPU-hours."]}}